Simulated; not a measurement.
{"property": "XPS core-level shifts at a defect", "host": "β-Si₃N₄", "formula": "Si3N4", "space_group": "P6_3/m", "defect": "an interstitial C", "symbol": "C_i(+2)", "charge": 2, "series": ["Core-level shifts of the host's atoms around an interstitial guest in β-Si₃N₄"], "method": "Every value is calculated by DFT, and not measured, in the plane-wave PAW program VASP 6.6.1. The cell has 168 sites, on a lattice from r²SCAN in our DFT code, with one mean-value k-point, a cutoff of 410 eV and the PAW files C, N and Si_GW. The start is the lowest state of this charge in an earlier search of many sites, shapes and spins, in r²SCAN and HSE06. Its relaxation is in the meta-GGA r²SCAN, as a closed shell. That state's bonds, charges and core levels are used to choose at most three atoms, within 5.5 Å of the defect. On that structure, r²SCAN, the screened hybrid HSE06 and the GGA PBEsol give each one's binding energy as the difference of two total energies (ΔSCF), without and with a whole core hole. Its electron leaves the cell, the valence electrons relax, and the atoms and the other core electrons are held. The hole has no spin, and there is no spin–orbit coupling. Such an energy holds a constant of the PAW file, so only its shift is given, from a reference in the same supercell. Our own code aligns each cell with the perfect one by its far atoms' core levels, and takes out the potential of a charged defect's images, as Kumagai and Oba's point charges (Phys. Rev. B 89, 195205) in the crystal's calculated static permittivity. Bader charges are from critic2, with the smooth valence density summed in the whole density's basins, so they can differ from all-electron ones. The warm-ups start from neutral atoms' density, which in a charged cell draws a harmless warning from VASP's mixer (BRMIX).", "definitions": "A positive shift is to a higher binding energy. It's that between two peaks of one sample, with one Fermi level, in the limit of few defects. A defect that moves the Fermi level also moves all the peaks together, which isn't counted. A charged defect's own potential is counted, with no screening by free carriers or by a nearby defect of the other sign. The initial-state part is from the Kohn–Sham core level in the ground state, and the screening part is the rest, which is negative where the electrons screen the hole better than at the reference. The final state is the one that an SCF with a closed shell reached, and there are no satellites, widths or intensities. Few atoms lie beside a dilute defect, so a shift doesn't show that its peak could be seen. A small v is a vacancy.", "lab_check": "This method missed its lab check, whose mark was a mean miss of 25%. On 36 shifts of a host's atom with one or two known bonds changed, r²SCAN's mean miss was 0.63 eV, or 56% of the measured shifts' mean size (59% in HSE06 and 52% in PBEsol). Of the 34 that were measured at 0.3 eV or more, it gave 33 the right sign and 1 almost no shift, but it gave the smaller shift of Si–H in silicon the wrong sign. All are lines of O, C, Si, Ge or As, so no metal's line was checked, and none was measured at a lone defect in a bulk crystal. They are of the same bond at a surface, at an interface or in a film, where its strain, screening and charge differ. Our shift was too large in 13 of the 14 where our defect was charged (mostly O–H), and too small in 15 of the 22 where it was neutral. On 6 shifts between two forms of a guest, mostly in heavily doped or implanted samples, r²SCAN's mean miss was 2.55 eV (89%), with every sign right. Most of that miss is from two shifts in SiO₂ between forms of opposite charge, which it made about 2.5 times too large.", "known_error": "In our tests in r²SCAN, a cell about twice as large moved 35 shifts at 16 charged defects by a mean 0.02 eV (1.5% of their mean size) and at most 0.08, and 12 shifts at 6 neutral ones by a mean 0.04 eV (6%) and at most 0.15, at a deep defect in silicon. A cutoff of 600 eV with harder PAW files for the light elements moved 20 shifts by a mean 0.01 eV (0.7%). Like atoms' core levels in the perfect cells differ by up to 0.04 eV, and mostly by under 0.01, so a shift of under 0.1 eV means little. Searching 47 defects again, with three times the random moves, found a state that was over 0.1 eV lower at 5 of their 154 stable charges (3%), all in oxides.", "notes": ["In our tests on a few gas molecules, the frozen core of this PAW file for Si made Si 2p shifts about 10% larger than all-electron ΔSCF's in PySCF with bonds to F or Cl, and about 20% with bonds to O."], "lines": [{"line": "C 1s", "atom": "C1", "which": "the defect's own C", "neighbours_in_r²SCAN": "2 N at 1.39 Å and 2 Si at 2.04 to 2.05 Å", "Bader_charge_in_r²SCAN_e": 0.48, "against": "the line of C_Si(0) in the same crystal", "no_value": {"r²SCAN": "With the core hole, the far atoms feel about half of the usual charge or less, by a rough test of ours. So unless a filled defect level is only polarised, the valence band may have given the defect much of an electron, leaving a hole spread over the cell, whose energy this cell can't give."}}, {"line": "N 1s", "atom": "N2", "which": "the N whose bonds the defect changes most, or one of several such, which is on or near a site of its own, 1.4 Å from the nearest part of the defect", "neighbours_in_r²SCAN": "1 C at 1.39 Å and 3 Si at 1.85 to 1.96 Å", "Bader_charge_in_r²SCAN_e": -1.94, "against": "the line of N on the same kind of site in the perfect crystal", "shift_eV": {"r²SCAN": 3.43, "HSE06": 3.54, "PBEsol": 3.28}, "shift_from_the_mean_line_of_all_its_sites_eV": {"r²SCAN": 3.13, "HSE06": 3.24, "PBEsol": 2.99}, "agreement_between_methods": "The three methods agree on the sign. They span 0.26 eV, or 8% of their mean size.", "parts_in_r²SCAN_eV": {"initial_state": 3.79, "screening": -0.36}, "alignment_and_images_included_in_r²SCAN_eV": 0.91, "reference_sites_in_r²SCAN": [{"share": 0.75, "neighbours": "3 Si at 1.73 to 1.74 Å", "Bader_charge_e": -2.31, "shift_from_the_mean_eV": 0.1}, {"is_this_atom's": true, "share": 0.25, "neighbours": "3 Si at 1.73 Å", "Bader_charge_e": -2.31, "shift_from_the_mean_eV": -0.3}]}, {"line": "Si 2p", "atom": "Si4", "which": "the Si whose bonds the defect changes most, or one of several such, which is on or near a site of its own, 2.0 Å from the nearest part of the defect", "neighbours_in_r²SCAN": "4 N at 1.70 to 1.96 Å and 1 C at 2.04 Å", "Bader_charge_in_r²SCAN_e": 3.07, "against": "the line of Si in the perfect crystal", "shift_eV": {"r²SCAN": 1.44, "HSE06": 1.5, "PBEsol": 1.35}, "agreement_between_methods": "The three methods agree on the sign. They span 0.15 eV, or 10% of their mean size.", "parts_in_r²SCAN_eV": {"initial_state": 1.59, "screening": -0.15}, "alignment_and_images_included_in_r²SCAN_eV": 0.9, "reference_sites_in_r²SCAN": [{"neighbours": "4 N at 1.73 to 1.74 Å", "Bader_charge_e": 3.08}]}], "structure_in_r²SCAN": {"shape": "One C lies between the sites, with 2 N at 1.39 Å and 2 Si at 2.04 to 2.05 Å.", "largest_force_eV_per_Å": 0.02, "triplet_above_the_closed_shell_at_this_structure_and_k_point_eV": 1.56, "nearest_and_most_shifted_atoms": {"columns": "atom, x, y and z (Å from the defect's middle), Bader charge (e), and initial-state shift (eV; C 1s, N 1s and Si 2p) from its own site in the perfect crystal, or for one of the defect's own atoms from its reference", "rows": ["C1 0.000 0.000 0.000 +0.48 -1.05", "N2 0.309 0.513 1.258 -1.94 +3.79", "N3 0.305 0.511 -1.261 -1.94 +3.80", "Si4 -1.450 -0.332 1.397 +3.07 +1.59", "Si5 -1.450 -0.332 -1.405 +3.07 +1.59", "N6 -2.306 0.226 -0.003 -2.24 +1.26", "N7 1.751 -1.532 -0.002 -2.24 +1.84", "Si8 1.830 -0.649 1.483 +3.06 +1.86", "Si9 1.829 -0.649 -1.486 +3.06 +1.86", "N10 -1.154 -2.000 1.465 -2.30 +0.99", "N11 -1.152 -1.999 -1.470 -2.30 +0.98", "Si12 0.509 2.341 1.449 +3.07 +1.42", "Si13 0.508 2.339 -1.454 +3.07 +1.42", "N14 1.316 2.754 -0.003 -2.31 +1.23", "Si15 -1.107 -2.937 -0.003 +3.09 +0.85", "N16 -1.105 2.892 1.445 -2.31 +1.13"]}, "references": {"C_Si(0)": "One C lies on a 4-fold site of Si, with 4 N at 1.52 to 1.54 Å."}, "primitive_cell_Å": ["0.0000 0.0000 -2.9061", "3.8027 -6.5865 0.0000", "-7.6055 0.0000 0.0000"], "supercell_matrix": [[0, 2, 1], [0, 1, -1], [-4, -1, 0]], "nearest_image_Å": 13.2}, "run_times": ["r²SCAN relaxation in VASP, with core levels and a triplet's single point (169 atoms): 815 s on 16 vCPUs (AMD EPYC).", "r²SCAN relaxation of the perfect cell in VASP, with core levels and Bader charges (168 atoms): 447 s on 16 vCPUs (AMD EPYC).", "r²SCAN relaxation in VASP, with core levels, a triplet's single point and Bader charges (168 atoms): 821 s on 16 vCPUs (AMD EPYC).", "r²SCAN single point in VASP, and its Bader charges in critic2, 3 runs (168 to 169 atoms): 166 to 265 s each on 16 vCPUs (AMD EPYC, Intel Xeon).", "r²SCAN single points without a core hole and with each, in VASP, from a semilocal warm-up, 4 runs (168 to 169 atoms): 382 to 3,077 s each on 16 vCPUs (AMD EPYC).", "HSE06 single point without a core hole, in VASP, from a semilocal warm-up, 2 runs (168 to 169 atoms): 684 to 1,064 s each on 16 vCPUs (AMD EPYC, Intel Xeon).", "HSE06 single point with a core hole, in VASP, from a semilocal warm-up, 5 runs (168 to 169 atoms): 758 to 1,119 s each on 16 vCPUs (AMD EPYC, Intel Xeon).", "PBEsol single points without a core hole and with each, in VASP, from a semilocal warm-up, 3 runs (168 to 169 atoms): 148 to 309 s each on 16 vCPUs (AMD EPYC, Intel Xeon).", "PBEsol single point without a core hole, in VASP, from a semilocal warm-up (168 atoms): 168 s on 16 vCPUs (AMD EPYC)."]}